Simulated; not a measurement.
{"formula": "HfMo2Ga2", "space_group": "P4/mbm", "property": "electric field gradients and quadrupole couplings", "method": {"name": "r²SCAN", "program": "dft", "known_error": "In our tests on 74 crystals, 83 quadrupole couplings of various elements lay typically 10% from the measured ones, and within 25% four times in five, though small ones can be far off."}, "notes": ["The gradients are for atoms at rest. Vzz is the tensor's principal value of largest size. A coupling is the size of eQVzz/h, for the isotope's tabulated quadrupole moment Q (Stone, IAEA, INDC(NDS)-0833, 2021).", "Spin–orbit coupling is left out, which can move the gradients at and beside Hf. In our tests it moved some heavy elements' by next to nothing, and Bi's in Bi₂Se₃ by over half."], "caution": "Some of these results are doubtful; see the notes after them.", "values": {"sites": {"Hf": {"Vzz_1e21_V_per_m2": -5.57, "asymmetry": 0.0, "isotope": "177Hf", "quadrupole_coupling_size_MHz": 454, "highest_NQR_line_MHz": 97.2}, "Mo": {"Vzz_1e21_V_per_m2": -5.82, "asymmetry": 0.46, "isotope": "95Mo", "quadrupole_coupling_size_MHz": 3.1, "highest_NQR_line_MHz": 0.894}, "Ga": {"Vzz_1e21_V_per_m2": -1.22, "asymmetry": 0.34, "Vzz_axis": "at right angles to c", "isotope": "69Ga", "quadrupole_coupling_size_MHz": 5.04, "highest_NQR_line_MHz": 2.57}}}, "structure": {"cell": {"a": 6.878, "c": 3.419}, "sites": [["Hf", "2a", 0, 0, 0], ["Mo", "4h", 0.1741, 0.6741, 0.5], ["Ga", "4g", 0.375, 0.875, 0]], "relaxed_in": "r²SCAN", "starting_structure": "a calculated one from the Alexandria database"}, "ground_state": {"method": "r²SCAN", "program": "dft", "energy_above_hull_meV_per_atom": 90, "magnetic_order": "none"}, "notes_on_the_results": {"notes": ["By Löwdin's projections, Ga's p orbital along the axis of Vzz holds 0.85 electrons, and the two across it 0.78 each on average. These counts move charge from anions to cations, so they compare only between sites with like neighbours, and to about 0.03 electron. In our tests an imbalance of under 0.2 electron followed the gradient poorly.", "At Hf and Mo, a coarser mesh of k-points may change the gradient by up to a quarter, or by 0.04 × 10²¹ V/m² where it is small."]}, "run_times": {"this_property": ["r²SCAN single point with electric field gradients (10 atoms, 2,400 k-points): 34 s on 16 vCPUs (Intel Xeon).", "r²SCAN single point with electric field gradients (10 atoms, 1,176 k-points): 63 s on 4 vCPUs (Intel Xeon).", "r²SCAN single point (10 atoms, 500 k-points): 48 s on 4 vCPUs (Intel Xeon).", "Together these used 16 vCPU-minutes."]}}